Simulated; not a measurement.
{"subject": "Segregation of Sn in place of Si to the (112)[1-10] symmetric tilt boundary of WSi2 (C11b)", "series": ["Guests in place of Si at the (112)[1-10] symmetric tilt boundary of WSi2 (C11b), in which the guest changes", "Sn in place of Si at the grain boundaries of WSi2 (C11b), in which the boundary changes"], "method": "Plane-wave PAW r²SCAN, at a cutoff of 330 eV, with no spin–orbit coupling, zero-point energy or entropy. The periodic cell has 168 sites and one guest for every 0.82 nm² of the boundary, 9.1 Å from its images. Its size is fixed, and its second boundary, whose atoms are held, is 14.1 Å away. The learned potential PET-MAD proposed forms at the boundary from 36 starts. r²SCAN relaxed 5 of those forms, mostly the likeliest to be lowest. The perfect crystal, in a cell of 81 sites, was searched likewise. Throughout, the perfect crystal included, the guest replaces one Si atom. It may prefer another sort of site, which isn't compared here. A guest beside a vacancy wasn't tried, and a large one may lie lower there. Relaxations ran to 0.015 eV/Å, looser than the program's default, on 5 k-points with a Gaussian smearing of 0.25 eV. Each energy is a single point on 24 k-points, at a smearing of 0.15 eV, with a search for lower electronic states, extrapolated to no smearing. In those the program solves a few k-points and interpolates to the rest, which isn't its default, and the search's trials take a coarser mesh. The other cells' meshes are about as dense. The other methods are such single points on r²SCAN's lowest structures, scaled to their own volume of WSi2: PBEsol (330 eV, lengths × 0.9988) and RPBE (330 eV, lengths × 1.011). Neighbours are an element's atoms up to 1.25 times as far as its nearest. A Bader charge is left out where the program warned that the basins are ill-defined. A segregation energy is a form's energy less that of the guest's lowest form in the perfect crystal, so a negative one means that the boundary binds it. Whether the guest would dissolve or precipitate isn't tested.", "known_errors": "In our tests on 6 cases in conducting compounds, twice the area moved the lowest segregation energy by 0.03 eV on average (3% of the mean size, and at most 0.05 eV), and the change in the work of separation by 0.02 eV on average (2% of the mean size, and at most 0.03 eV). Harder searches on other potentials found a form over 0.05 eV lower, in the bulk or at the boundary, in 1 of 20 random cases, and on the faces in 1 of 20. The wider cells were of NiAl, RuAl and TiN, the searches were in those, ZrN and TaN, and neither had a silicide or an antisite. In MoSi2 and WSi2 a defect's energy can converge slowly with the cell's size. So a weak binding's sign may differ at a lower coverage. For Si sites at this twin the two cells' errors mostly cancel, so the perfect crystal's usual cell is kept. ", "lab_check": "Too few measurements could be compared to pass or fail our segregation energies in conducting compounds. Against the only one, a loosely measured free energy in NiAl, r²SCAN bound the guest too strongly, by 438% of the measured size.", "clean_boundary": {"method": "r²SCAN", "crystal": "C11b", "disorientation_deg": 60.27, "energy_J_m2": 1.663, "excess_volume_A": 0.39, "work_of_separation_J_m2": 3.43, "roomiest_hole_radius_A": 2.3, "roomiest_hole_radius_in_the_bulk_A": 1.74, "repeat_in_coincidence_cells": 1, "found_by": "A search of 8,055 trials on interatomic potentials, ranked by the learned PET-MAD, varied the grains' slide, the boundary's number of atoms and its repeat, at the crystal's composition. r²SCAN relaxed the lowest candidates, and this is the lowest of those that ended soundly, or the simplest that ties with it. Another form lies within 3% of its energy."}, "in_the_perfect_crystal": [{"form": "in place of Si", "r²SCAN": {"site_without_the_guest": {"neighbours": "9 Si at a mean 2.88 Å and 5 W at a mean 2.61 Å", "Voronoi_volume_A3": 13.4}, "guest_to_neighbours_A": {"W": [2.65, 2.71, 2.71, 2.71, 2.71], "Si": [2.67, 2.69, 2.69, 2.69, 2.69, 3.21, 3.21, 3.21, 3.21]}, "guest_Voronoi_volume_A3": 14.5, "largest_move_of_the_host_A": 0.08, "guest_Bader_charge_e": 0.25}}], "at_the_boundary": [{"form": "in place of Si, on the plane", "such_places_per_nm2": 9.75, "r²SCAN": {"site_without_the_guest": {"neighbours": "4 Si at a mean 2.47 Å and 4 W at a mean 2.62 Å", "Voronoi_volume_A3": 14.0}, "guest_off_that_site_A": 1.32, "guest_to_neighbours_A": {"Si": [2.56, 2.76, 2.76, 2.76, 2.76], "W": [2.77, 2.77, 2.99, 2.99]}, "guest_Voronoi_volume_A3": 18.1, "largest_move_of_the_host_A": 2.18, "guest_Bader_charge_e": 0.38, "segregation_energy_eV": -0.94}}, {"form": "in place of Si, 1.3 Å from the plane (the roomiest site)", "such_places_per_nm2": 9.75, "r²SCAN": {"site_without_the_guest": {"neighbours": "5 W at a mean 2.66 Å and 5 Si at a mean 2.65 Å", "Voronoi_volume_A3": 14.6}, "guest_to_neighbours_A": {"W": [2.7, 2.71, 2.76, 2.76, 2.88], "Si": [2.72, 2.72, 2.73, 2.74, 2.8]}, "guest_Voronoi_volume_A3": 16.2, "largest_move_of_the_host_A": 0.14, "guest_Bader_charge_e": 0.15, "segregation_energy_eV": -0.71}}, {"form": "in place of Si, 2.8 Å from the plane", "such_places_per_nm2": 9.75, "r²SCAN": {"site_without_the_guest": {"neighbours": "5 W at a mean 2.64 Å and 9 Si at a mean 2.86 Å", "Voronoi_volume_A3": 13.7}, "guest_to_neighbours_A": {"W": [2.68, 2.7, 2.7, 2.75, 2.84], "Si": [2.69, 2.71, 2.71, 2.76, 2.78, 3.0, 3.0, 3.26, 3.26]}, "guest_Voronoi_volume_A3": 14.9, "largest_move_of_the_host_A": 0.1, "guest_Bader_charge_e": 0.24, "segregation_energy_eV": -0.32}}, {"form": "in place of Si, 3.6 Å from the plane (the tightest site)", "such_places_per_nm2": 9.75, "r²SCAN": {"site_without_the_guest": {"neighbours": "5 Si at a mean 2.57 Å and 5 W at a mean 2.60 Å", "Voronoi_volume_A3": 13.0}, "guest_to_neighbours_A": {"Si": [2.54, 2.63, 2.65, 2.71, 2.71, 3.15, 3.15], "W": [2.65, 2.66, 2.69, 2.69, 2.72]}, "guest_Voronoi_volume_A3": 14.2, "largest_move_of_the_host_A": 0.12, "segregation_energy_eV": 0.37}}], "lowest_form": {"segregation_energy_eV": {"r²SCAN": -0.94, "PBEsol": -1.02, "RPBE": -1.0}, "agreement": "The methods agree on the sign. In r²SCAN, PBEsol and RPBE the boundary binds the guest. They span 0.08 eV, or 8% of the largest."}, "cohesion": {"method": "The cell is parted at the weakest cut that was found for the clean boundary (others may be as weak) by 13 Å of vacuum, with a dipole correction, and relaxed. The change in the work of separation is the guest's energy on the faces less that in its lowest form at the boundary (Rice and Wang's measure), so a positive one strengthens it and a negative one embrittles it. This is ideal brittle parting, with no plasticity, and it matters only as far as the guest gathers there. r²SCAN relaxed 3 of the potential's forms on the faces.", "lab_check": "Too few measurements could be compared to pass or fail our changes to cohesion in conducting compounds. r²SCAN had the right sign for 0 of 2 guests that mechanical tests find to strengthen NiAl's boundaries, or for 2 of 2 with the guest left where the cut finds it. No other compound was checked.", "with_the_guest_in_its_lowest_form_on_or_just_under_either_face": {"form": "in place of Si, 0.4 Å beyond the outermost plane of a face that ends in Si", "r²SCAN": {"site_without_the_guest": {"neighbours": "1 Si at a mean 2.33 Å and 3 W at a mean 2.60 Å"}, "guest_off_that_site_A": 0.45, "guest_to_neighbours_A": {"Si": [2.64, 3.28], "W": [2.75, 2.75, 3.23]}, "largest_move_of_the_host_A": 0.05, "guest_Bader_charge_e": 0.05, "change_in_work_function_eV": -0.19, "segregation_energy_eV": -2.43}, "change_in_work_of_separation_eV_per_guest": {"r²SCAN": -1.48, "PBEsol": -1.33, "RPBE": -1.4}, "at_this_coverage": {"r²SCAN": {"J_m2": -0.29, "percent_of_the_clean_work": -8.4}}, "agreement": "The methods agree on the sign. In r²SCAN, PBEsol and RPBE it lowers the work of separation of the boundary. They span 0.15 eV, or 10% of the largest."}, "with_the_guest_left_where_that_cut_finds_it": "the same form"}, "structure": {"about": "The lowest form at the boundary, relaxed in r²SCAN, in Å, from the guest outwards. The boundary is normal to z.", "cell": [[9.084, 0.0, 0.0], [4.542, 9.029, 0.0], [0.0, 0.0, 28.266]], "atoms": "Sn 0.00 0.00 0.00; Si 0.00 -2.56 0.00; Si 2.32 0.56 1.40; Si 2.32 0.56 -1.40; Si -2.32 0.56 1.40; Si -2.32 0.56 -1.40; W 0.00 1.66 -2.21; W 0.00 1.66 2.21; W 2.41 -1.76 0.00; W -2.41 -1.76 0.00; Si 0.00 -0.64 -3.43; Si 0.00 -0.64 3.43; W 2.28 2.80 0.00; W -2.28 2.80 0.00; W 0.00 -2.98 -2.28; W 0.00 -2.98 2.28; Si 2.25 -1.75 -2.75; Si 2.25 -1.75 2.75; Si -2.25 -1.75 -2.75; Si -2.25 -1.75 2.75; Si 0.00 3.83 -1.12; Si 0.00 3.83 1.12; Si 2.27 2.76 -2.78; Si -2.27 2.76 -2.78; Si 2.27 2.76 2.78; Si -2.27 2.76 2.78; W 2.27 0.49 -4.09; W -2.27 0.49 -4.09; W 2.27 0.49 4.09; W -2.27 0.49 4.09; Si -4.54 -0.69 1.14; Si -4.54 -0.69 -1.14; Si 2.32 -3.97 -1.39; Si 2.32 -3.97 1.39; Si -2.32 -3.97 1.39; Si -2.32 -3.97 -1.39; Si 0.00 1.60 -4.76; Si 0.00 1.60 4.76; Si 0.00 3.86 -3.57; Si 0.00 3.86 3.57; W 4.54 1.62 -2.24; W 4.54 1.62 2.24; Si 0.00 -2.91 -4.84; Si 0.00 -2.91 4.84; Si -4.54 -0.66 -3.57; Si -4.54 -0.66 3.57; W -4.54 -2.90 2.22; W -4.54 -2.90 -2.22; Si 4.54 3.79 -1.13; Si 4.54 3.79 1.13; W 0.00 -0.65 -6.09; W 0.00 -0.65 6.09; Si 2.27 -1.76 -5.42; Si 2.27 -1.76 5.42; Si -2.27 -1.76 -5.42; Si -2.27 -1.76 5.42; W 2.27 -4.02 -4.12; W -2.27 -4.02 -4.12; W -2.27 -4.02 4.12; W 2.27 -4.02 4.12; Si -2.27 2.75 -5.43; Si 2.27 2.75 -5.43; Si -2.27 2.75 5.43; Si 2.27 2.75 5.43; Si 4.54 1.61 -4.77; Si 4.54 1.61 4.77; Si 4.54 3.87 -3.56; Si 4.54 3.87 3.56; Si 2.27 0.47 -6.72; Si -2.27 0.47 -6.72; Si 2.27 0.47 6.72; Si -2.27 0.47 6.72; Si -4.54 -2.91 4.77; Si -4.54 -2.91 -4.77; W 0.00 3.86 -6.11; W 0.00 3.86 6.11; Si 0.00 1.61 -7.41; Si 0.00 1.61 7.41; W -4.54 -0.65 -6.11; W -4.54 -0.65 6.11; Si 0.00 -2.91 -7.43; Si 0.00 -2.90 7.43; Si 2.27 -4.04 -6.73; Si -2.27 -4.04 -6.73; Si -2.27 -4.04 6.73; Si 2.27 -4.04 6.73; W -2.27 -1.79 -8.03; W 2.27 -1.78 -8.03; W -2.27 -1.78 8.03; W 2.27 -1.78 8.03; W 4.54 3.86 -6.12; W 4.54 3.86 6.12; Si 0.00 -0.67 -8.71; Si 0.00 -0.67 8.71; W -2.27 2.73 -8.03; W 2.27 2.73 -8.03; W -2.27 2.73 8.03; W 2.27 2.73 8.03; Si 4.54 1.60 -7.43; Si 4.54 1.60 7.43; Si -4.54 -2.91 7.42; Si -4.54 -2.91 -7.42; Si 0.00 3.84 -8.71; Si 0.00 3.84 8.71; Si -2.27 0.47 -9.38; Si 2.27 0.47 -9.38; Si -2.27 0.47 9.38; Si 2.27 0.47 9.38; Si -4.54 -0.67 -8.72; Si -4.54 -0.67 8.72; W 0.00 1.59 10.03; W 0.00 1.59 -10.03; W 0.00 -2.93 -10.04; W 0.00 -2.93 10.04; Si -2.27 -4.05 -9.38; Si 2.27 -4.05 -9.38; Si -2.27 -4.05 9.38; Si 2.27 -4.05 9.38; Si 4.54 3.84 -8.72; Si 4.54 3.84 8.72; Si -2.27 -1.79 -10.58; Si 2.27 -1.79 -10.58; Si -2.27 -1.79 10.58; Si 2.27 -1.79 10.58; W 4.54 1.59 -10.04; W 4.54 1.59 10.04; Si -2.27 2.72 -10.58; Si 2.27 2.72 -10.58; Si -2.27 2.72 10.58; Si 2.27 2.72 10.58; Si 0.00 -0.68 11.37; Si 0.00 -0.68 -11.37; W -4.54 -2.93 -10.04; W -4.54 -2.93 10.04; Si 0.00 3.84 -11.37; Si 0.00 3.84 11.37; W -2.27 0.46 -11.92; W 2.27 0.46 -11.92; W -2.27 0.46 11.92; W 2.27 0.46 11.92; Si -4.54 -0.68 -11.37; Si -4.54 -0.68 11.37; W -2.27 -4.06 -11.92; W 2.27 -4.06 -11.92; W -2.27 -4.06 11.92; W 2.27 -4.06 11.92; Si 4.54 3.84 -11.37; Si 4.54 3.84 11.37; Si 0.00 1.50 -12.79; Si 0.00 1.50 12.79; Si 0.00 -3.02 -12.79; Si 0.00 -3.02 12.79; Si -2.27 -1.74 -13.01; Si 2.27 -1.74 -13.01; Si -2.27 -1.74 13.01; Si 2.27 -1.74 13.01; Si -2.27 2.77 -13.01; Si 2.27 2.77 -13.01; Si -2.27 2.77 13.01; Si 2.27 2.77 13.01; Si 4.54 1.50 -12.79; Si 4.54 1.50 12.79; Si -4.54 -3.02 -12.79; Si -4.54 -3.02 12.79; W 0.00 -0.72 -14.13; W 0.00 3.80 -14.13; W -4.54 -0.72 -14.13; W 4.54 3.80 -14.13"}, "run_times": ["relaxations with the learned potential PET-MAD, which propose the guest's sites, 3 runs (81 to 168 atoms): 61 to 212 s each on 16 vCPUs (AMD EPYC).", "r²SCAN relaxation, 17 runs (81 to 168 atoms): 41 to 846 s each on 8 vCPUs (AMD EPYC, AMD EPYC 9755, Intel Xeon, Intel Xeon 6975P-C, Intel Xeon Platinum 8259CL).", "r²SCAN single point, with a search for lower electronic states, in the DFT code, 2 runs (81 atoms): 227 to 256 s each on 8 vCPUs (AMD EPYC).", "PBEsol stresses of the perfect crystal, for its lattice, in the DFT code (3 atoms): 22 s on 16 vCPUs (AMD EPYC).", "PBEsol single point, with a search for lower electronic states, in the DFT code, 2 runs (81 atoms): 115 to 260 s each on 8 vCPUs (AMD EPYC, Intel Xeon).", "RPBE stresses of the perfect crystal, for its lattice, in the DFT code (3 atoms): 25 s on 16 vCPUs (AMD EPYC).", "RPBE single point, with a search for lower electronic states, in the DFT code, 2 runs (81 atoms): 115 to 165 s each on 8 vCPUs (AMD EPYC, Intel Xeon).", "r²SCAN single point, with a search for lower electronic states, in the DFT code, 3 runs (168 atoms): 44 to 45 s each on one H100.", "r²SCAN single point, with a search for lower electronic states, in the DFT code, 4 runs (168 atoms): 436 to 520 s each on 16 vCPUs (AMD EPYC, Intel Xeon).", "PBEsol single point, with a search for lower electronic states, in the DFT code (168 atoms): 262 s on 16 vCPUs (Intel Xeon).", "PBEsol single point, with a search for lower electronic states, in the DFT code, 2 runs (168 atoms): 26 to 46 s each on one H200.", "RPBE single point, with a search for lower electronic states, in the DFT code (168 atoms): 388 s on 16 vCPUs (AMD EPYC 9755).", "RPBE single point, with a search for lower electronic states, in the DFT code (168 atoms): 21 s on one H200.", "PBEsol single point, with a search for lower electronic states, in the DFT code (168 atoms): 31 s on one H100.", "RPBE single point, with a search for lower electronic states, in the DFT code, 2 runs (168 atoms): 26 to 27 s each on one H100."]}